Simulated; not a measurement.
{"formula": "BaSr3Pt", "space_group": "Pmn2_1", "property": "Bader charges", "method": {"name": "r²SCAN+rVV10, with Bader's analysis of the density", "program": "our DFT code", "known_error": "In our tests on over 100 crystals, our DFT code's and VASP's mean charges of an element differed by 0.01 e in the median, and by about 0.3 e at most, in perchlorates, where our DFT code's match a calculation with all the electrons."}, "notes": ["Sites are numbered by element in the order of the structure's list, and are given only where an element's atoms differ by 0.05 e or more.", "A Bader charge is not an oxidation state: in a salt it's usually smaller, and in an alloy it also counts how the atoms share the space.", "Our own script averages the atoms' charges, and gives any maximum of the density on a bond between two like atoms of a non-metal or metalloid to those atoms.", "Electrons between the atoms, as in an electride, count as an atom's unless the density has a maximum there.", "The values leave out spin–orbit coupling."], "caution": "The crystal's structure or ground state is in some doubt; see the notes after the results.", "values": {"mean_charges_e": {"Ba": 0.71, "Sr": 0.64, "Pt": -2.61}, "charges_of_unlike_sites_e": {"Sr1": 0.17, "Sr2": 0.87}, "mean_basin_volumes_Å3": {"Ba": 46.1, "Sr": 42.3, "Pt": 58.4}}, "structure": {"cell": {"a": 8.596, "b": 7.548, "c": 7.137}, "sites": [["Ba", "2a", 0, 0.1702, 0], ["Sr", "2a", 0, 0.8189, 0.4788], ["Sr", "4b", 0.2493, 0.3432, 0.4875], ["Pt", "2a", 0, 0.5012, 0.2369]], "relaxed_in": "r²SCAN+rVV10", "starting_structure": "a calculated one from the Alexandria database"}, "ground_state": {"method": "r²SCAN+rVV10", "program": "our DFT code", "energy_above_hull_meV_per_atom": 5, "magnetic_order": "none"}, "notes_on_the_results": {"notes": ["The remaining notes are on the crystal's structure and ground state.", "Another structure of this formula, one from OQMD in space group I4mm, lies 5 meV per atom below the crystal."]}, "run_times": {"this_property": ["Our DFT code, r²SCAN+rVV10 single point with Bader charges (10 atoms, 200 k-points): 27 s on 16 vCPUs (Intel Xeon)."]}}